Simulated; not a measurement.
{"title": "The binding of Al–N pairs in Mo", "host": {"structure": "body-centred cubic", "space_group": "Im-3m (229)", "sites_in_the_supercell": 108, "its_shortest_side_Å": 13.4}, "method": "Plane-wave PAW DFT in VASP 6.6.1, at 0 K and with no zero-point energy, in one periodic supercell of the ideal crystal. The learned potential PET-MAD proposed starts, and r²SCAN relaxed them. PBEsol and RPBE are single points on those structures, scaled to each one's own volume, and might themselves prefer others. All three share r²SCAN's corrections for a denser k-mesh and for elastic images. Relaxations were at a fixed lattice, at 420 eV on a 2×2×2 Γ-centred mesh. The pairs' began shaken, and any symmetry that they nearly ended with was then made exact. The guests' values are from final single points at 500 eV, on a 3×3×3 Γ-centred mesh, with Gaussian smearing of 0.2 eV extrapolated to none. The denser mesh is 5×5×5 Γ-centred, with r²SCAN's density held, so VASP warns of its stress and forces, which aren't used. The potential relaxed 37 placings of the pair, and r²SCAN 4 of those: the nearest few, and the potential's lowest. So a lower form, or a bound one further apart, can have been missed. Of the forms that the potential's lowest led to, 1 lay over 0.12 eV above r²SCAN's lowest at the relaxations' settings, and went no further. Sites are compared without the correction for images, with a replaced atom going to the bulk. No run with a guest had spin.", "definitions": "A binding energy is the total energy of the two lone guests' cells, less that of the pair's cell and the perfect one, so it's positive where they attract. It's corrected for each cell's elastic energy with its periodic images, by point dipoles in an anisotropic continuum, from r²SCAN's stresses and stiffness in all three methods. Each guest is on the site that r²SCAN found lowest for it alone, of those listed as tried, and may shift in a pair. Only the lowest place of each sort is given, and another, such as a second kind of void, can lie within 0.03 eV. The host lacks only the atoms that the guests replace. No further vacancy, antisite or third guest takes part, and nothing precipitates, though any of those may lie far lower. Spins are collinear, with no spin–orbit coupling. A relaxation volume is that by which the free crystal would swell, and a moment is that in the atom's own sphere. A guest's neighbours are the host's atoms up to 0.35 Å beyond its nearest. A lone guest's offset of under 0.1 Å from its site may only be left from a shaken start.", "lab_check": "Pairs of a substitutional and an interstitial guest missed our mark against measurements. For O with Ti, V and Ta in Nb, r²SCAN binds too weakly by 0.19, 0.14 and 0.24 eV (27, 25 and 80%), so its mean error is 37% of their mean binding, where the mark was 30%. The signs and the order are right. Those measurements (Lauf and Altstetter, Acta Metall. 27, 1979) rest on a model of trapping in alloys of a few per cent. No other host, and no interstitial but O, was checked.", "known_errors": "The cell's size is probably the largest error. Going from 108 to 256 atoms moved r²SCAN's binding energy of the closest pair by 0.004 eV (2%) for Al–Al in Cu and 0.005 (10%) for Cu–Cu in Al, but by 0.08 (48%) for Ti–O in Al, whose greatest fell by 0.06 (60%). So one of under about 0.1 eV may be the cell's, even where the methods agree. Relaxing at the coarser settings can leave 0.02 eV, which is 20% of a weak binding of 0.1 eV. In five cases, denser meshes moved r²SCAN's by up to 0.024 eV (at most 14% of a case's largest), and the other two methods', with the shared correction, by up to 0.04 (at most 42%). In two, a higher cutoff with harder datasets moved them by up to 0.008 eV (5%). Those tests moved a lone guest's relaxation volume by up to 1.3 Å³ (20%). A harder search with the same potential, from another seed, found no lower pair in 6 of 6 cases. All these tests were in Al or Cu, but for one of the self-consistent mesh in Mo. Halving the smearing moves a binding energy by 0.005 eV on average (5% of a weak one), and by up to 0.025. No second code has repeated these values.", "host's_volume_per_atom_Å³": {"r²SCAN": 15.7, "PBEsol": 15.36, "RPBE": 16.04}, "lone_guests_in_r²SCAN": {"Al": {"site": "in place of Mo", "neighbours_Å": "8 Mo at 2.76", "off_its_site_Å": 0.0, "Bader_charge": 1.05, "relaxation_volume_Å³": -1.1, "principal_elastic_dipoles_eV": [-1.8, -1.8, -1.8]}, "N": {"site": "between the sites", "other_sites_tried_eV_above_it": {"off-centre in a vacancy of Mo": 1.09}, "neighbours_Å": "2 Mo at 1.94, 4 Mo at 2.19", "Bader_charge": -1.51, "relaxation_volume_Å³": 8.0, "principal_elastic_dipoles_eV": [6.7, 6.7, 27.5]}}, "pairs": [{"distance_Å": 1.83, "binding_energy_eV": {"r²SCAN": 0.723, "PBEsol": 0.641, "RPBE": 0.589}, "of_which_the_corrections_eV": {"for_images": -0.02, "to_the_densest_mesh": -0.061}, "r²SCAN": {"shared_neighbours": 4, "change_in_relaxation_volume_Å³": -2.4, "host's_largest_move_Å": 0.27, "Al": {"neighbours_Å": "4 Mo at 2.61, 1 Mo at 2.81, 4 Mo at 2.91", "off_its_site_Å": 0.36, "Bader_charge": 1.63}, "N": {"neighbours_Å": "1 Mo at 1.96, 4 Mo at 2.19", "Bader_charge": -1.75}}}, {"distance_Å": 2.37, "binding_energy_eV": {"r²SCAN": -0.113, "PBEsol": -0.1, "RPBE": -0.084}, "of_which_the_corrections_eV": {"for_images": -0.006, "to_the_densest_mesh": -0.029}, "r²SCAN": {"shared_neighbours": 2, "change_in_relaxation_volume_Å³": 0.4, "host's_largest_move_Å": 0.34, "Al": {"neighbours_Å": "2 Mo at 2.75, 4 Mo at 2.76, 2 Mo at 2.96, 2 Mo at 3.10", "off_its_site_Å": 0.02, "Bader_charge": 1.15}, "N": {"neighbours_Å": "2 Mo at 1.92, 1 Mo at 2.09, 2 Mo at 2.18", "Bader_charge": -1.57}}}, {"distance_Å": 3.53, "binding_energy_eV": {"r²SCAN": 0.164, "PBEsol": 0.16, "RPBE": 0.146}, "of_which_the_corrections_eV": {"for_images": -0.003, "to_the_densest_mesh": -0.024}, "r²SCAN": {"shared_neighbours": 2, "change_in_relaxation_volume_Å³": -0.1, "host's_largest_move_Å": 0.37, "Al": {"neighbours_Å": "2 Mo at 2.74, 2 Mo at 2.76, 2 Mo at 2.78, 2 Mo at 2.79, 1 Mo at 3.09", "off_its_site_Å": 0.02, "Bader_charge": 1.05}, "N": {"neighbours_Å": "2 Mo at 1.94, 2 Mo at 2.17, 2 Mo at 2.20", "Bader_charge": -1.51}}}], "greatest_binding_energy_of_these_eV": {"r²SCAN": 0.723, "PBEsol": 0.641, "RPBE": 0.589}, "the_methods'_agreement": {"the_closest_form": "attracts in r²SCAN, PBEsol and RPBE", "each_method's_lowest_form": "attracts in r²SCAN, PBEsol and RPBE", "methods_that_prefer_another_form_than_r²SCAN's_by_over_0.02_eV": "none"}, "pairing_constant": {"about": "The number of pairs over the product of the lone guests' numbers, all three counted per host atom, in a dilute solution at equilibrium. It's summed over the listed forms that bind, each by its number of orientations, and has no vibrational or magnetic entropy, so it's good only to an order of magnitude at best. It's less sure where a lone guest rattles on its site, as F does in Cu, whose 24 orientations could as well count as one. The guests may not move fast enough to reach it.", "log10_at_100_°C": {"r²SCAN": 10.1, "PBEsol": 9.0, "RPBE": 8.3}, "log10_at_400_°C": {"r²SCAN": 5.7, "PBEsol": 5.1, "RPBE": 4.7}}, "atoms_near_r²SCAN's_lowest_pair_Å": "Al 0.00 0.00 0.00; N 0.00 -1.83 0.00; Mo 0.00 -3.78 0.00; Mo -1.55 -1.91 1.55; Mo 1.55 -1.91 -1.55; Mo 1.55 -1.91 1.55; Mo -1.55 -1.91 -1.55; Mo 1.62 1.27 1.62; Mo -1.62 1.27 1.62; Mo -1.62 1.27 -1.62; Mo 1.62 1.27 -1.62; Mo 0.00 2.81 0.00; Mo 3.15 -0.33 0.00; Mo -3.15 -0.33 0.00; Mo 0.00 -0.33 3.15; Mo 0.00 -0.33 -3.15", "doubts": ["Some of these results are doubtful; see the notes after them."], "notes_on_the_results": {"doubts": ["r²SCAN's binding energy is still +0.16 eV in the farthest form, so further shells, and the guests' periodic images, may matter too."]}, "run_times": ["a reference's energy against its size, by r²SCAN in VASP (1 atoms): 62 s on 32 vCPUs (AMD EPYC).", "a reference's energy against its size, by PBEsol in VASP (1 atoms): 46 s on 32 vCPUs (AMD EPYC).", "a reference's energy against its size, by RPBE in VASP (1 atoms): 48 s on 32 vCPUs (AMD EPYC).", "a relaxation by r²SCAN at the quick settings, in VASP, 10 runs (108 to 109 atoms): 2,053 to 10,915 s each on 32 vCPUs (AMD EPYC, Intel Xeon).", "the strained host, for its stiffness, by r²SCAN in VASP, 6 runs (1 atoms): 311 to 1,766 s each on 32 vCPUs (AMD EPYC).", "tests of the perfect cell for a distortion and a moment, by r²SCAN in VASP (108 atoms): 12,443 s on 32 vCPUs (AMD EPYC).", "a single point by r²SCAN at the final settings, and on a denser mesh with its density held, in VASP, 7 runs (108 to 109 atoms): 3,235 to 15,386 s each on 32 vCPUs (AMD EPYC, Intel Xeon).", "a search with the learned potential PET-MAD, 6 runs: 26 to 72 s each on 8 vCPUs (AMD EPYC, Intel Xeon).", "a single point by PBEsol at the final settings, in VASP, 6 runs (108 to 109 atoms): 824 to 2,567 s each on 32 vCPUs (AMD EPYC, Intel Xeon).", "a single point by RPBE at the final settings, in VASP, 6 runs (108 to 109 atoms): 578 to 2,329 s each on 32 vCPUs (AMD EPYC, Intel Xeon)."]}